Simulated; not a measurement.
{"formula": "Y3Co2Cu", "space_group": "P4/mmm", "property": "electric field gradients and quadrupole couplings", "method": {"name": "r²SCAN", "program": "dft", "known_error": "In our tests on 74 crystals, none a known magnet or with a U, 83 quadrupole couplings lay typically 10% from the measured ones, but small ones can be far off, and in four salts with nearly degenerate d orbitals Fe's Mössbauer splittings were mostly 1.6 to 3 times too large."}, "notes": ["The gradients are for atoms at rest. Vzz is the tensor's principal value of largest size. A coupling is the size of eQVzz/h, for the isotope's tabulated quadrupole moment Q (Stone, IAEA, INDC(NDS)-0833, 2021). A site's number counts its element's sites in the structure's order.", "The gradients are those of the magnetic state, whose order, uneven filling of the orbitals or slight distortion can give a site a gradient or an asymmetry that the structure's symmetry forbids. Where it makes a site's atoms differ, the largest is given. An NQR line leaves out the hyperfine field of that order, which would split it.", "The remaining notes are on the crystal's structure and ground state.", "r²SCAN puts the magnetic metals Cr, Fe and Co too low in energy beside many of their compounds, so one that has been made can seem unstable, most of all where that element is among its competing phases.", "r²SCAN can give a metal moments that are too large, or that the real one lacks, and can choose the wrong order."], "caution": "Some of these results are doubtful; see the notes after them.", "structure": {"cell": {"a": 3.405, "c": 10.334}, "sites": [["Y", "1a", 0, 0, 0], ["Y", "2g", 0, 0, 0.3249], ["Co", "2h", 0.5, 0.5, 0.1676], ["Cu", "1d", 0.5, 0.5, 0.5]], "relaxed_in": "r²SCAN", "starting_structure": "a calculated one from the Alexandria database"}, "values": {"sites": {"Y1": {"Vzz_1e21_V_per_m2": -0.36, "asymmetry": 0.0}, "Y2": {"Vzz_1e21_V_per_m2": null}, "Co": {"Vzz_1e21_V_per_m2": 0.67, "asymmetry": 0.0, "isotope": "59Co", "quadrupole_coupling_size_MHz": 6.85, "highest_NQR_line_MHz": 1.47}, "Cu": {"Vzz_1e21_V_per_m2": -2.55, "asymmetry": 0.0, "Vzz_axis": "along c", "isotope": "63Cu", "quadrupole_coupling_size_MHz": 13.6, "highest_NQR_line_MHz": 6.8}}}, "ground_state": {"method": "r²SCAN", "program": "dft", "energy_above_hull_meV_per_atom": 16, "magnetic_order": "antiferromagnetic"}, "notes_on_the_results": {"notes": ["In 10²¹ V/m², Vzz comes out as +0.24 (asymmetry 0.00) at Y2. That isn't given as a value, since it changes much with the k-points.", "By Löwdin's projections, Cu's d orbitals hold 9.71 electrons, and dxy + dx²−y² − (dxz + dyz)/2 − dz² is 0.00, with z along the axis of Vzz. These counts move charge from anions to cations, so they compare only between sites with like neighbours, and to about 0.03 electron. A positive imbalance makes Vzz more positive, but uneven p orbitals, which aren't counted, often outweigh it.", "At Y1 and Co, a coarser mesh of k-points may change the gradient by up to a quarter, or by 0.04 × 10²¹ V/m² where it is small."]}, "run_times": {"this_property": ["r²SCAN single point with electric field gradients, 2 runs (12 atoms, spin-polarised): 48 s (400 k-points) and 72 s (784 k-points) on 16 vCPUs (AMD EPYC).", "r²SCAN single point (12 atoms, 400 k-points, spin-polarised): 58 s on 16 vCPUs (AMD EPYC).", "Together these used 47 vCPU-minutes."]}}